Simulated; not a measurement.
{"stack_from_the_bottom_up": "RuAl(110) | about 7.5 S atoms per nm² | RuAl(110)", "subject": "The electrical resistance and the adhesion of a join that holds foreign atoms, such as an etch, a precursor or the air leaves, as at the floor of a via in a chip's wiring.", "series": ["Conductors on both sides of about 7.5 S atoms per nm² (what changes is the conductor)", "About 7.5 foreign atoms per nm² between two crystals of RuAl(110) (what changes is their element)"], "method": {"structure": "Plane-wave PAW r²SCAN in our DFT code, at 0 K, with a smooth cutoff centred on 450 eV and no spin–orbit coupling. The slab has 107 atoms and 63 Å², with vacuum beyond it and a dipole correction. Its crystals share one plane lattice, at which each bulk was relaxed along the normal. Each lead's outer planes keep that bulk's spacing, and the upper ones move as one block. The rest was relaxed with 12 k-points in the plane and 0.2 eV of Gaussian smearing, without spin.", "search": "The learned potentials PET-MAD-XS and PET-MAD proposed forms, in 990 relaxations and short anneals. Those varied each crystal's translation and twin, the foreign atoms' places, those of a compound's unlike atoms, and the number of each lead's atoms at its face (by whole formula units), which come from or go to its bulk. 3 of 4 independent searches ended within 0.01 J/m² of PET-MAD's lowest. r²SCAN relaxed 13 forms, and the lowest that kept both leads' crystals whole is given, whose start PET-MAD had put 0.01 J/m² over its own. The faces, their orientation and the repeat were chosen, and the foreign atoms were kept at the join and from forming a gas's molecules, so their loss wasn't tried.", "resistance": "Landauer transmission at zero bias between two semi-infinite perfect crystals, from plane-wave PAW DFT in our DFT code, in r²SCAN, PBEsol and LAK (the meta-GGA of Lebeda, Aschebrock and Kümmel), all on one structure. The junction's potential comes from a slab of 207 atoms, with about 15 Å or more of each crystal, k-points that span 38 Å or more, a Gaussian smearing of 0.1 eV and no search for lower electronic states. Each crystal's potential comes from a bulk run of its own. The plane waves fade out smoothly around 450 eV in r²SCAN, 360 eV in PBEsol and 570 eV in LAK. The conductance per area, G, is averaged over the electrons' energies at 300 K, with the atoms at rest, and is summed over 86 inequivalent k-points in r²SCAN, on a fixed mesh of 14×12. With G₁ and G₂ the perfect crystals' ballistic conductances, the specific resistance is 1/G − (1/G₁ + 1/G₂)/2, a formula that takes the arriving electrons' directions to be randomised. 1 fΩ m² is 10⁻¹⁵ Ω m².", "adhesion": "The work of separation is the least that was found for a cut at the join, with the foreign atoms free to take any place on either face, so a fast crack may need more. The leads' atoms only relax after each such move, though that can rebuild a face. None comes from or goes to the bulk on parting, so the faces keep any vacancies of the join. The potentials relaxed 876 partings, and r²SCAN their best 6. Those came from two independent searches, whose works agreed within 0.01 J/m². They tried other places for the foreign atoms only in cuts that ran among them or within about a plane of the nearest, though then from any depth, and only relaxed the other cuts. Each half keeps the stack's plane lattice, and was shaken and relaxed by r²SCAN, with no other search for reconstructions. The energies are single points with 26 k-points and 0.15 eV of smearing, extrapolated to none, each with a search for lower electronic states, which tries other magnetic orders in r²SCAN only. PBEsol and RPBE use r²SCAN's structures, scaled evenly to their own mean volume of the two leads."}, "checks_and_errors": {"resistance": "This method missed its lab check. On sharp joins of 27 pairs of elemental metals, the main method differed from the resistances measured in cold, mostly sputtered multilayers by a factor of 1.8 on average, with 16 too high, and several off by over threefold. A magnet counted by a quarter of the sum of its two spins' resistances. Without the 4 pairs that mix most in those samples the mean factor was 1.6. Where two pairs' measurements differ by over 75%, it ordered them rightly 83% of the time. Through a layer of h-BN it was many orders of magnitude under the one measurement, whose transferred sheet may not have been in clean contact. We found no usable measurement for a conducting liner, a residue or a compound's join. As a second code, SIESTA with TBtrans repeated 88 of our smaller junctions in PBEsol, on the same structures and by the same formula. Of those, 53 had a liner or residue, and 81 were drawn at random. It gave no result on 2 more. It hadn't finished 2 more. Our DFT code's whole resistance differed from SIESTA's by a median 1.9%, and by at most 17%.", "adhesion": "Works of adhesion missed our lab check, on 12 similar pairs, nearly all with Cu. Clean cells at 0 K differed from the measurements, most of which were made hot, by 99% of their size on average (10 too high).", "our_tests_of_these_stacks": "In 12 stacks, longer leads with refined k-points moved the resistance by under 4%, but by 9% through graphene. In eight, denser k-points moved the work by under 1%. The structure is far less sure. Nearly tied forms have differed twofold in resistance. In ten such joins a repeat of 1.6 to 2 times the area, with nearly the same amount, changed the resistance by a median 11% and by up to 33%. It changed the work by a median 11% and by up to 43%, except that the weakest join's doubled. Those changes include any misses of the searches. In 12 drawn at random, a search of twice the effort from another seed ended over 0.01 J/m² lower twice and higher twice, by up to 0.09 J/m² (about 4% of a typical work). ", "limits": "A join with foreign atoms is in the lowest form that was found with the conductors' faces free to rearrange, and not as a process would leave it. Leads of one conductor are aligned or twinned, so their clean join has no ordinary grain boundary and little or no resistance, whereas two conductors' has its own. The repeat is too small for wide islands. Semilocal functionals can make an oxide or a halide conduct too well."}, "layers_in_r²SCAN": {"lower RuAl": {"crystal": "CsCl type", "surface_cells": 5, "principal_strains_in_the_plane_percent": [0.0, 0.0], "strain_along_the_normal_percent": 0.0}, "S": {"atoms": {"S": 5}, "atoms_per_nm2": 7.9, "range_of_their_heights_A": 0.93}, "upper RuAl": {"crystal": "CsCl type", "surface_cells": 5, "principal_strains_in_the_plane_percent": [0.0, 0.0], "strain_along_the_normal_percent": 0.0, "least_angle_between_its_closest_rows_and_those_of_the_crystal_below_deg": 0}, "the_conductor's_atoms_at_the_join_beyond_two_perfect_faces": 2}, "resistance": {"by_method": {"r²SCAN": {"specific_resistance_fOhm_m2": 2.94, "conductance_per_fOhm_m2": 0.2723, "perfect_crystal's_ballistic_conductance_per_fOhm_m2": 1.36, "percent_of_channels_reflected": 80.0, "change_in_the_resistance_on_every_other_k_point_percent": -0.4}, "PBEsol": {"specific_resistance_fOhm_m2": 2.75, "conductance_per_fOhm_m2": 0.2873, "perfect_crystal's_ballistic_conductance_per_fOhm_m2": 1.36, "percent_of_channels_reflected": 78.9, "change_in_the_resistance_on_every_other_k_point_percent": 0.1}, "LAK": {"specific_resistance_fOhm_m2": 3.11, "conductance_per_fOhm_m2": 0.2597, "perfect_crystal's_ballistic_conductance_per_fOhm_m2": 1.35, "percent_of_channels_reflected": 80.8, "change_in_the_resistance_on_every_other_k_point_percent": -0.3}}, "range_across_methods_as_percent_of_their_mean": 12.4, "what_it_adds_to_a_via_of_10_by_10_nm_in_r²SCAN_ohm": 29.4}, "adhesion": {"the weakest cut": {"work_of_separation_J_m2": {"r²SCAN": 1.78, "PBEsol": 1.94, "RPBE": 1.19}, "S_atoms_on_each_half": {"lower": 2, "upper": 3}, "outer_layers_of_each_relaxed_half_ending_at_its_face": {"lower": "5 Al + 5 Ru / 5 Al + 5 Ru / 2 S", "upper": "5 Al + 5 Ru / 5 Al + 5 Ru / 3 S + 1 Al + 1 Ru"}, "work_functions_of_the_parted_faces_in_r²SCAN_eV": {"lower half": 5.12, "upper half": 4.57}}}, "other_low_forms": [{"r²SCAN_energy_over_the_given_form_J_m2": 0.052, "the_conductor's_atoms_at_the_join_beyond_two_perfect_faces": 4, "r²SCAN_specific_resistance_fOhm_m2": 2.05}, {"r²SCAN_energy_over_the_given_form_J_m2": 0.062, "the_conductor's_atoms_at_the_join_beyond_two_perfect_faces": 0, "r²SCAN_specific_resistance_fOhm_m2": 2.82}], "with_copper_for_comparison": {"Cu(111) | about 7.5 S atoms per nm² | Cu(111)": {"specific_resistance_fOhm_m2": {"r²SCAN": 0.894, "PBEsol": 0.839, "LAK": 0.945}, "work_of_separation_J_m2": {"r²SCAN": 1.08, "PBEsol": 1.36, "RPBE": 0.44}, "notes": ["On parting, 6 Cu of the leads moved by over 1 Å (up to 2.5), and the work includes whatever that rebuilding gains."]}}, "bonds_and_charges_in_r²SCAN": {"S": {"its_atoms": {"S": {"atoms": 5, "mean_bader_charge_e": -0.8, "mean_hirshfeld_moment_muB": 0.0}}, "their_neighbours": {"S-Al": {"shortest_A": 2.28, "within_2.71_A": {"for_each_atom": 0.8, "mean_A": 2.38}}, "S-S": {"shortest_A": 3.08}, "S-Ru": {"shortest_A": 2.19, "within_3.0_A": {"for_each_atom": 3.4, "mean_A": 2.34}}}, "the_leads'_atoms_within_its_range_of_heights": {"Al": {"atoms": 1, "mean_bader_charge_e": 1.93, "mean_hirshfeld_moment_muB": 0.0}, "Ru": {"atoms": 1, "mean_bader_charge_e": -0.79, "mean_hirshfeld_moment_muB": 0.0}}, "the_leads'_atoms_that_it_touches_beyond_that_range": {"Al": {"atoms": 3, "mean_bader_charge_e": 2.11, "mean_hirshfeld_moment_muB": 0.0}, "Ru": {"atoms": 10, "mean_bader_charge_e": -1.48, "mean_hirshfeld_moment_muB": 0.0}}}, "the leads' deeper relaxed planes": {"lower RuAl": {"Al": {"atoms": 10, "mean_bader_charge_e": 2.1, "mean_hirshfeld_moment_muB": 0.0}, "Ru": {"atoms": 10, "mean_bader_charge_e": -2.26, "mean_hirshfeld_moment_muB": 0.0}}, "upper RuAl": {"Ru": {"atoms": 10, "mean_bader_charge_e": -2.23, "mean_hirshfeld_moment_muB": -0.01}, "Al": {"atoms": 10, "mean_bader_charge_e": 2.11, "mean_hirshfeld_moment_muB": 0.0}}}, "net_bader_charge_e_per_nm2": {"S": -6.4}}, "notes": ["From the bottom up, the repeat's layers of atoms around the S are 5 Al + 5 Ru / 5 Al + 5 Ru / 4 S + 1 Al + 1 Ru / 1 S / 5 Al + 5 Ru / 5 Al + 5 Ru, with 2.1, 1.9, 0.8, 1.5 and 2.1 Å between their mean heights. The plane there that the fewest bonds between the leads' atoms cross has 10% as many as in the lower crystal, counting a bond as fading from 2.66 to 2.97 Å.", "On parting, 1 Al + 1 Ru of the leads moved by over 1 Å (up to 1.7), and the work includes whatever that rebuilding gains.", "r²SCAN found moments of up to 0.4 μB in the stack, 0.4 μB in the lower half and 0.4 μB in the upper half, counting the slab's far faces. The other methods' single points lost them, so those moments may be an artefact of r²SCAN."], "structure": {"about": "The relaxed slab. Its first 20 atoms and its next 20 are perfect crystal, which the lower and the upper lead continue.", "cell_A": [[7.3069, 0.0, 0.0], [2.4356, 8.6113, 0.0], [0.0, 0.0, 35.0]], "atoms_A": [["Al", 7.307, 2.583, 8.609], ["Al", 2.436, 6.028, 8.609], ["Al", 2.436, 0.861, 8.609], ["Al", 4.871, 4.306, 8.609], ["Al", 7.307, 7.75, 8.609], ["Ru", 4.871, 1.722, 8.609], ["Ru", 7.307, 5.167, 8.609], ["Ru", 0.0, 0.0, 8.609], ["Ru", 2.436, 3.445, 8.609], ["Ru", 4.871, 6.889, 8.609], ["Al", 6.089, 0.861, 6.5], ["Al", 1.218, 4.306, 6.5], ["Al", 3.653, 7.75, 6.5], ["Al", 3.653, 2.583, 6.5], ["Al", 6.089, 6.028, 6.5], ["Ru", 3.653, 0.0, 6.5], ["Ru", 6.089, 3.445, 6.5], ["Ru", 8.525, 6.889, 6.5], ["Ru", 1.218, 1.722, 6.5], ["Ru", 3.653, 5.167, 6.5], ["Ru", 6.108, 0.775, 25.524], ["Ru", 6.108, 5.942, 25.524], ["Ru", 3.672, 2.498, 25.524], ["Ru", 3.672, 7.664, 25.524], ["Ru", 1.236, 4.22, 25.524], ["Al", 6.108, 8.525, 25.524], ["Al", 3.672, 5.081, 25.524], ["Al", 1.236, 1.636, 25.524], ["Al", 8.543, 6.803, 25.524], ["Al", 6.108, 3.359, 25.524], ["Ru", 7.325, 7.664, 27.634], ["Ru", 4.89, 4.22, 27.634], ["Ru", 2.454, 0.775, 27.634], ["Ru", 2.454, 5.942, 27.634], ["Ru", 7.325, 2.498, 27.634], ["Al", 4.89, 6.803, 27.634], ["Al", 2.454, 3.359, 27.634], ["Al", 2.454, 8.525, 27.634], ["Al", 7.325, 5.081, 27.634], ["Al", 4.89, 1.636, 27.634], ["Al", 3.666, 7.756, 14.811], ["Al", 3.668, 2.573, 14.807], ["Al", 6.077, 6.006, 14.826], ["Al", 6.123, 0.912, 14.945], ["Al", 1.207, 4.285, 14.827], ["Ru", 8.542, 6.892, 15.148], ["Ru", 1.279, 1.704, 15.043], ["Ru", 3.645, 5.184, 15.11], ["Ru", 3.673, -0.001, 15.131], ["Ru", 6.036, 3.492, 14.951], ["Al", 2.434, 6.033, 12.807], ["Al", 2.429, 0.86, 12.816], ["Al", 4.869, 4.306, 12.76], ["Al", 7.304, 7.749, 12.802], ["Al", 7.31, 2.573, 12.79], ["Ru", 7.318, 5.172, 12.822], ["Ru", 7.287, -0.003, 12.868], ["Ru", 2.442, 3.459, 12.807], ["Ru", 4.873, 6.883, 12.833], ["Ru", 4.869, 1.697, 12.834], ["Al", 1.219, 4.304, 10.699], ["Al", 3.643, 7.756, 10.722], ["Al", 3.659, 2.578, 10.708], ["Al", 6.089, 6.025, 10.704], ["Al", 6.091, 0.855, 10.71], ["Ru", 6.09, 3.439, 10.697], ["Ru", 8.522, 6.886, 10.705], ["Ru", 1.221, 1.718, 10.709], ["Ru", 3.651, 5.173, 10.699], ["Ru", 3.646, -0.006, 10.707], ["Ru", 2.471, 5.901, 19.027], ["Ru", 7.329, 2.47, 19.22], ["Ru", 7.34, 7.696, 19.024], ["Ru", 4.832, 4.212, 19.01], ["Ru", 2.466, 0.871, 19.032], ["Al", 7.31, 5.052, 19.273], ["Al", 4.822, 1.708, 19.36], ["Al", 4.904, 6.837, 19.244], ["Al", 2.42, 3.378, 19.52], ["Al", 2.577, 8.431, 19.315], ["Ru", 1.206, 4.252, 21.377], ["Ru", 6.102, 0.756, 21.299], ["Ru", 6.111, 5.957, 21.263], ["Ru", 3.679, 2.493, 21.399], ["Ru", 3.692, 7.653, 21.321], ["Al", 6.091, 3.376, 21.286], ["Al", 6.111, 8.522, 21.25], ["Al", 3.68, 5.088, 21.299], ["Al", 1.244, 1.629, 21.346], ["Al", 8.545, 6.81, 21.245], ["Ru", 7.317, 2.502, 23.422], ["Ru", 7.324, 7.654, 23.405], ["Ru", 4.887, 4.222, 23.421], ["Ru", 2.462, 0.759, 23.425], ["Ru", 2.452, 5.952, 23.414], ["Al", 4.908, 1.617, 23.446], ["Al", 4.896, 6.794, 23.42], ["Al", 2.445, 3.361, 23.457], ["Al", 2.453, 8.529, 23.423], ["Al", 7.302, 5.095, 23.442], ["S", 2.569, 1.077, 16.818], ["S", 6.848, 7.101, 16.763], ["Al", 7.355, 2.985, 16.889], ["Ru", 2.566, 3.405, 17.094], ["S", 4.848, 4.085, 16.789], ["S", 2.457, 6.025, 16.839], ["S", 6.197, 0.834, 17.696]]}, "run_times": ["r²SCAN relaxation of a bulk crystal, in our DFT code (2 atoms): 8 s on 16 vCPUs (AMD EPYC).", "r²SCAN relaxation of the bulk crystals on their common plane lattice, in our DFT code (2 atoms): 12 s on 16 vCPUs (AMD EPYC).", "search for the stack's forms with the learned potentials PET-MAD-XS and PET-MAD, 4 runs (107 to 109 atoms): 1,134 to 2,304 s each on 16 vCPUs (AMD EPYC, Intel Xeon).", "r²SCAN relaxation of the stack, in our DFT code, 13 runs (105 to 111 atoms): 147 to 828 s each on 16 vCPUs (AMD EPYC, Intel Xeon).", "r²SCAN single point of a strained bulk crystal, in our DFT code (2 atoms): 20 s on 16 vCPUs (AMD EPYC).", "r²SCAN single point, in our DFT code, 4 runs (52 to 107 atoms): 495 to 1,524 s each on 16 vCPUs (AMD EPYC, Intel Xeon).", "r²SCAN single point, in our DFT code (109 atoms): 602 s on 32 vCPUs (AMD EPYC).", "search for the weakest cut with the learned potentials PET-MAD-XS and PET-MAD, 2 runs (107 atoms): 181 to 199 s each on 16 vCPUs (AMD EPYC, Intel Xeon).", "r²SCAN relaxation of one of the parted halves, in our DFT code, 12 runs (52 to 55 atoms): 39 to 130 s each on 16 vCPUs (AMD EPYC, AMD EPYC 9R45, Intel Xeon).", "PBEsol relaxation of a bulk crystal, in our DFT code (2 atoms): 9 s on 16 vCPUs (AMD EPYC).", "PBEsol single point, in our DFT code, 2 runs (52 to 55 atoms): 108 to 263 s each on 16 vCPUs (AMD EPYC, Intel Xeon).", "RPBE relaxation of a bulk crystal, in our DFT code (2 atoms): 11 s on 16 vCPUs (AMD EPYC).", "RPBE single point, in our DFT code, 2 runs (52 to 55 atoms): 262 to 364 s each on 16 vCPUs (Intel Xeon).", "PBEsol single point, in our DFT code (107 atoms): 437 s on 32 vCPUs (AMD EPYC).", "RPBE single point, in our DFT code (107 atoms): 264 s on 32 vCPUs (Intel Xeon).", "r²SCAN transmission in our DFT code, 3 runs (205 to 209 atoms): 68 to 74 s each on one H100.", "PBEsol transmission in our DFT code (207 atoms): 73 s on one H100.", "LAK transmission in our DFT code (207 atoms): 100 s on one H100."]}